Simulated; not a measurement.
{"material": "amorphous Al₀.₅Sn₀.₅O₁.₅N₀.₁₇ on 4H-SiC", "family": "amorphous insulators on GaN and silicon carbide", "design": {"channel": "4H-SiC", "host": "Sn", "guest": "Al", "share": 0.5, "nitrogen": 0.1}, "what": "one periodic stack of amorphous Al₀.₅Sn₀.₅O₁.₅N₀.₁₇ and 4H-SiC(0001), with two interfaces", "formula": "Al20Sn20C120H24N8O70Si120", "method": "Quenched from the melt with the learned potential PET-MAD, and partly relaxed in r²SCAN with the channel's inner planes held. The barriers use this stack's line-up, HSE06 edges for the channel, and dielectric-dependent PBE0 edges for the vibrating glass. The channel is two mirrored halves, whose backs are capped with hydrogen and face each other across a gap.", "check_against_measurements": {"summary": "Barriers for holes were compared with 18 photoemission values from three groups, mostly of simple oxides on GaN. A change of insulator within one group's values was 0.63 eV off, against 1.03 eV for predicting no change, but among the metal oxides alone it was hardly better than predicting no change. Barriers for electrons failed the same check (1.6 eV off, no better than no change), and oxynitrides, the interface's own dipole and the other properties are unchecked.", "properties": {"barrier for holes": {"bar": "missed, with an error in a change of 0.63 eV, where 0.5 was allowed and predicting no change gives 1.03", "least_change_taken_as_resolved": "0.65 eV"}}, "failed": {"barrier for electrons": "an error in a change of 1.63 eV, against a bar of 0.50 and 1.60 for predicting no change"}}, "caveats": ["By our own rule, a cell is partly crystallised if its cations' strongest Bragg peak is over half a perfect crystal's. Glassy ones have 0.15 to 0.4 of it, and some lie between.", "The hybrid's gaps of these glasses can miss those of real films by about 2 eV either way. Silica's is 9.9 eV against a measured 8.9 (Afanas'ev and Stesmans, 2000), and MgO's barriers on GaN are 2.3 eV for holes and 0.1 for electrons, against a measured 1.2 and 2.8 (Supardan and colleagues, 2019)."], "caution": "Some of these results are doubtful; see the notes after them.", "against_photoemission": "This very pair wasn't compared. In the check's Al₂O₃ on 4H-SiC, the insulator's conduction edge over the channel's valence edge is 0.82 eV below one group's measured value, and the barrier for holes is 0.71 eV above one group's measured value. In the check's Al₂Hf₂O₇ on 4H-SiC, the insulator's conduction edge over the channel's valence edge is 0.24 eV below one group's measured value, and the barrier for holes is 1.01 eV above one group's measured value. Nitrogen moves the valence edge, and this design may miss by another amount.", "quench_ps": 14.1, "partly_crystallised": false, "strongest_bragg_peak_of_the_cations": 0.282, "barriers_ev": {"electrons": -0.612, "holes": 1.246}, "r2scan_gap_at_one_k_point_ev": 0.01, "largest_force_left_ev_angstrom": 0.109, "structure_from_learned_potential": {"lattice_angstrom": [[9.228, 5.328, 0.0], [-9.228, 5.328, 0.0], [0.0, 0.0, 44.989]], "sites_fractional": [["Si", 0.9979, 0.5056, 0.609], ["Si", 0.1684, 0.8426, 0.6098], ["Si", 0.0023, 0.0082, 0.6093], ["Si", 0.1667, 0.3373, 0.6098], ["Si", 0.3285, 0.6693, 0.6092], ["Si", 0.3382, 0.1746, 0.6097], ["Si", 0.5008, 0.5073, 0.6117], ["Si", 0.67, 0.8383, 0.6068], ["Si", 0.5024, 0.003, 0.6101], ["Si", 0.6683, 0.3384, 0.6114], ["Si", 0.8349, 0.6715, 0.6099], ["Si", 0.8338, 0.1703, 0.609], ["C", 0.1657, 0.6725, 0.5949], ["C", 0.3373, 0.0061, 0.5954], ["C", 0.1688, 0.1727, 0.595], ["C", 0.3326, 0.5036, 0.5959], ["C", 0.4987, 0.8341, 0.5953], ["C", 0.5024, 0.3413, 0.5961], ["C", 0.6675, 0.6694, 0.5952], ["C", 0.8361, 0.0062, 0.5943], ["C", 0.6678, 0.1693, 0.5955], ["C", 0.834, 0.5053, 0.595], ["C", 0.0005, 0.84, 0.5954], ["C", 0.0002, 0.3376, 0.5957], ["Si", 0.1663, 0.6678, 0.5533], ["Si", 0.3343, 0.0012, 0.5537], ["Si", 0.1672, 0.1678, 0.5535], ["Si", 0.3334, 0.5002, 0.5538], ["Si", 0.4991, 0.8331, 0.5533], ["Si", 0.5006, 0.335, 0.5542], ["Si", 0.6665, 0.6661, 0.5535], ["Si", 0.8342, 0.0012, 0.5528], ["Si", 0.6666, 0.1672, 0.5537], ["Si", 0.8331, 0.5008, 0.5536], ["Si", 0.0, 0.8344, 0.5536], ["Si", 0.9998, 0.3339, 0.5535], ["C", 0.1667, 0.5, 0.5393], ["C", 0.3333, 0.8333, 0.5393], ["C", 0.1667, 1.0, 0.5393], ["C", 0.3333, 0.3333, 0.5393], ["C", 0.5, 0.6667, 0.5393], ["C", 0.5, 0.1667, 0.5393], ["C", 0.6667, 0.5, 0.5393], ["C", 0.8333, 0.8333, 0.5393], ["C", 0.6667, 1.0, 0.5393], ["C", 0.8333, 0.3333, 0.5393], ["C", 0.0, 0.6667, 0.5393], ["C", 0.0, 0.1667, 0.5393], ["Si", 0.1667, 0.5, 0.4972], ["Si", 0.3333, 0.8333, 0.4972], ["Si", 0.1667, 1.0, 0.4972], ["Si", 0.3333, 0.3333, 0.4972], ["Si", 0.5, 0.6667, 0.4972], ["Si", 0.5, 0.1667, 0.4972], ["Si", 0.6667, 0.5, 0.4972], ["Si", 0.8333, 0.8333, 0.4972], ["Si", 0.6667, 1.0, 0.4972], ["Si", 0.8333, 0.3333, 0.4972], ["Si", 0.0, 0.6667, 0.4972], ["Si", 0.0, 0.1667, 0.4972], ["C", 0.1667, 0.6667, 0.4832], ["C", 0.3333, 0.0, 0.4832], ["C", 0.1667, 0.1667, 0.4832], ["C", 0.3333, 0.5, 0.4832], ["C", 0.5, 0.8333, 0.4832], ["C", 0.5, 0.3333, 0.4832], ["C", 0.6667, 0.6667, 0.4832], ["C", 0.8333, 0.0, 0.4832], ["C", 0.6667, 0.1667, 0.4832], ["C", 0.8333, 0.5, 0.4832], ["C", 0.0, 0.8333, 0.4832], ["C", 0.0, 0.3333, 0.4832], ["Si", 0.1667, 0.6667, 0.4412], ["Si", 0.3333, 0.0, 0.4412], ["Si", 0.1667, 0.1667, 0.4412], ["Si", 0.3333, 0.5, 0.4412], ["Si", 0.5, 0.8333, 0.4412], ["Si", 0.5, 0.3333, 0.4412], ["Si", 0.6667, 0.6667, 0.4412], ["Si", 0.8333, 0.0, 0.4412], ["Si", 0.6667, 0.1667, 0.4412], ["Si", 0.8333, 0.5, 0.4412], ["Si", 0.0, 0.8333, 0.4412], ["Si", 0.0, 0.3333, 0.4412], ["C", 1.0, 0.5, 0.4274], ["C", 0.1667, 0.8333, 0.4274], ["C", 0.0, 0.0, 0.4274], ["C", 0.1667, 0.3333, 0.4274], ["C", 0.3333, 0.6667, 0.4274], ["C", 0.3333, 0.1667, 0.4274], ["C", 0.5, 0.5, 0.4274], ["C", 0.6667, 0.8333, 0.4274], ["C", 0.5, 1.0, 0.4274], ["C", 0.6667, 0.3333, 0.4274], ["C", 0.8333, 0.6667, 0.4274], ["C", 0.8333, 0.1667, 0.4274], ["Si", 1.0, 0.5, 0.3853], ["Si", 0.1667, 0.8333, 0.3853], ["Si", 0.0, 0.0, 0.3853], ["Si", 0.1667, 0.3333, 0.3853], ["Si", 0.3333, 0.6667, 0.3853], ["Si", 0.3333, 0.1667, 0.3853], ["Si", 0.5, 0.5, 0.3853], ["Si", 0.6667, 0.8333, 0.3853], ["Si", 0.5, 1.0, 0.3853], ["Si", 0.6667, 0.3333, 0.3853], ["Si", 0.8333, 0.6667, 0.3853], ["Si", 0.8333, 0.1667, 0.3853], ["C", 0.1667, 0.6667, 0.3713], ["C", 0.3333, 0.0, 0.3713], ["C", 0.1667, 0.1667, 0.3713], ["C", 0.3333, 0.5, 0.3713], ["C", 0.5, 0.8333, 0.3713], ["C", 0.5, 0.3333, 0.3713], ["C", 0.6667, 0.6667, 0.3713], ["C", 0.8333, 0.0, 0.3713], ["C", 0.6667, 0.1667, 0.3713], ["C", 0.8333, 0.5, 0.3713], ["C", 0.0, 0.8333, 0.3713], ["C", 0.0, 0.3333, 0.3713], ["H", 0.1667, 0.6667, 0.3475], ["H", 0.3333, 0.0, 0.3475], ["H", 0.1667, 0.1667, 0.3475], ["H", 0.3333, 0.5, 0.3475], ["H", 0.5, 0.8333, 0.3475], ["H", 0.5, 0.3333, 0.3475], ["H", 0.6667, 0.6667, 0.3475], ["H", 0.8333, 0.0, 0.3475], ["H", 0.6667, 0.1667, 0.3475], ["H", 0.8333, 0.5, 0.3475], ["H", 0.0, 0.8333, 0.3475], ["H", 0.0, 0.3333, 0.3475], ["Si", 0.0038, 0.5017, 0.0006], ["Si", 0.1714, 0.8383, 0.9991], ["Si", 0.0003, 0.0017, 0.0003], ["Si", 0.1698, 0.3361, 0.9995], ["Si", 0.3392, 0.6689, 0.9998], ["Si", 0.3365, 0.1685, 0.0002], ["Si", 0.5058, 0.5021, 0.9976], ["Si", 0.6688, 0.8356, 0.0004], ["Si", 0.5038, 0.9999, 0.9986], ["Si", 0.6686, 0.336, 0.9996], ["Si", 0.8331, 0.6695, 0.9998], ["Si", 0.8361, 0.1726, 0.9991], ["C", 0.1693, 0.6698, 0.0135], ["C", 0.3375, 0.0019, 0.0139], ["C", 0.1672, 0.1671, 0.0137], ["C", 0.3379, 0.5003, 0.0137], ["C", 0.5041, 0.8357, 0.0147], ["C", 0.5027, 0.3354, 0.0137], ["C", 0.6682, 0.6692, 0.0143], ["C", 0.8353, 0.0039, 0.0135], ["C", 0.6682, 0.1696, 0.0135], ["C", 0.8358, 0.5033, 0.0135], ["C", 0.0015, 0.8351, 0.0138], ["C", 0.0026, 0.3355, 0.0146], ["Si", 0.1672, 0.6673, 0.0555], ["Si", 0.3343, 0.0001, 0.0555], ["Si", 0.1666, 0.1667, 0.0557], ["Si", 0.3346, 0.5, 0.0553], ["Si", 0.5006, 0.8336, 0.0559], ["Si", 0.5004, 0.3337, 0.0555], ["Si", 0.6662, 0.6668, 0.0557], ["Si", 0.8336, 0.0008, 0.0557], ["Si", 0.6666, 0.1671, 0.0554], ["Si", 0.8337, 0.5006, 0.0556], ["Si", 0.0002, 0.8335, 0.0557], ["Si", 0.0005, 0.3336, 0.0559], ["C", 0.1667, 0.5, 0.0698], ["C", 0.3333, 0.8333, 0.0698], ["C", 0.1667, 1.0, 0.0698], ["C", 0.3333, 0.3333, 0.0698], ["C", 0.5, 0.6667, 0.0698], ["C", 0.5, 0.1667, 0.0698], ["C", 0.6667, 0.5, 0.0698], ["C", 0.8333, 0.8333, 0.0698], ["C", 0.6667, 1.0, 0.0698], ["C", 0.8333, 0.3333, 0.0698], ["C", 0.0, 0.6667, 0.0698], ["C", 0.0, 0.1667, 0.0698], ["Si", 0.1667, 0.5, 0.1119], ["Si", 0.3333, 0.8333, 0.1119], ["Si", 0.1667, 1.0, 0.1119], ["Si", 0.3333, 0.3333, 0.1119], ["Si", 0.5, 0.6667, 0.1119], ["Si", 0.5, 0.1667, 0.1119], ["Si", 0.6667, 0.5, 0.1119], ["Si", 0.8333, 0.8333, 0.1119], ["Si", 0.6667, 1.0, 0.1119], ["Si", 0.8333, 0.3333, 0.1119], ["Si", 0.0, 0.6667, 0.1119], ["Si", 0.0, 0.1667, 0.1119], ["C", 0.1667, 0.6667, 0.126], ["C", 0.3333, 0.0, 0.126], ["C", 0.1667, 0.1667, 0.126], ["C", 0.3333, 0.5, 0.126], ["C", 0.5, 0.8333, 0.126], ["C", 0.5, 0.3333, 0.126], ["C", 0.6667, 0.6667, 0.126], ["C", 0.8333, 0.0, 0.126], ["C", 0.6667, 0.1667, 0.126], ["C", 0.8333, 0.5, 0.126], ["C", 0.0, 0.8333, 0.126], ["C", 0.0, 0.3333, 0.126], ["Si", 0.1667, 0.6667, 0.1679], ["Si", 0.3333, 0.0, 0.1679], ["Si", 0.1667, 0.1667, 0.1679], ["Si", 0.3333, 0.5, 0.1679], ["Si", 0.5, 0.8333, 0.1679], ["Si", 0.5, 0.3333, 0.1679], ["Si", 0.6667, 0.6667, 0.1679], ["Si", 0.8333, 0.0, 0.1679], ["Si", 0.6667, 0.1667, 0.1679], ["Si", 0.8333, 0.5, 0.1679], ["Si", 0.0, 0.8333, 0.1679], ["Si", 0.0, 0.3333, 0.1679], ["C", 1.0, 0.5, 0.1818], ["C", 0.1667, 0.8333, 0.1818], ["C", 0.0, 0.0, 0.1818], ["C", 0.1667, 0.3333, 0.1818], ["C", 0.3333, 0.6667, 0.1818], ["C", 0.3333, 0.1667, 0.1818], ["C", 0.5, 0.5, 0.1818], ["C", 0.6667, 0.8333, 0.1818], ["C", 0.5, 1.0, 0.1818], ["C", 0.6667, 0.3333, 0.1818], ["C", 0.8333, 0.6667, 0.1818], ["C", 0.8333, 0.1667, 0.1818], ["Si", 1.0, 0.5, 0.2239], ["Si", 0.1667, 0.8333, 0.2239], ["Si", 0.0, 0.0, 0.2239], ["Si", 0.1667, 0.3333, 0.2239], ["Si", 0.3333, 0.6667, 0.2239], ["Si", 0.3333, 0.1667, 0.2239], ["Si", 0.5, 0.5, 0.2239], ["Si", 0.6667, 0.8333, 0.2239], ["Si", 0.5, 1.0, 0.2239], ["Si", 0.6667, 0.3333, 0.2239], ["Si", 0.8333, 0.6667, 0.2239], ["Si", 0.8333, 0.1667, 0.2239], ["C", 0.1667, 0.6667, 0.2379], ["C", 0.3333, 0.0, 0.2379], ["C", 0.1667, 0.1667, 0.2379], ["C", 0.3333, 0.5, 0.2379], ["C", 0.5, 0.8333, 0.2379], ["C", 0.5, 0.3333, 0.2379], ["C", 0.6667, 0.6667, 0.2379], ["C", 0.8333, 0.0, 0.2379], ["C", 0.6667, 0.1667, 0.2379], ["C", 0.8333, 0.5, 0.2379], ["C", 0.0, 0.8333, 0.2379], ["C", 0.0, 0.3333, 0.2379], ["H", 0.1667, 0.6667, 0.2617], ["H", 0.3333, 0.0, 0.2617], ["H", 0.1667, 0.1667, 0.2617], ["H", 0.3333, 0.5, 0.2617], ["H", 0.5, 0.8333, 0.2617], ["H", 0.5, 0.3333, 0.2617], ["H", 0.6667, 0.6667, 0.2617], ["H", 0.8333, 0.0, 0.2617], ["H", 0.6667, 0.1667, 0.2617], ["H", 0.8333, 0.5, 0.2617], ["H", 0.0, 0.8333, 0.2617], ["H", 0.0, 0.3333, 0.2617], ["O", 0.5499, 0.4022, 0.9056], ["Al", 0.5064, 0.8327, 0.9457], ["O", 0.1364, 0.25, 0.8651], ["O", 0.6887, 0.8526, 0.643], ["N", 0.4889, 0.5318, 0.6497], ["O", 0.4084, 0.0308, 0.767], ["O", 0.322, 0.983, 0.8237], ["O", 0.6766, 0.8405, 0.9631], ["O", 0.3165, 0.6952, 0.8098], ["O", 0.6052, 0.0586, 0.8506], ["O", 0.8017, 0.2058, 0.798], ["O", 0.0172, 0.367, 0.9119], ["Sn", 0.1081, 0.5574, 0.7957], ["Al", 0.8326, 0.8291, 0.9442], ["Sn", 0.1803, 0.0169, 0.9391], ["N", 0.6526, 0.3513, 0.8338], ["O", 0.0764, 0.9707, 0.8469], ["O", 0.4167, 0.4447, 0.8535], ["Al", 0.331, 0.3847, 0.7882], ["Al", 0.3433, 0.5566, 0.8328], ["O", 0.084, 0.6572, 0.6998], ["Al", 0.9313, 0.7493, 0.7838], ["N", 0.6647, 0.3412, 0.6477], ["Sn", 0.5881, 0.1007, 0.7421], ["O", 0.5117, 0.9845, 0.9632], ["O", 0.7931, 0.9583, 0.8671], ["Al", 0.124, 0.1506, 0.8324], ["Sn", 0.2274, 0.8549, 0.7427], ["Al", 0.3157, 0.5047, 0.6655], ["O", 0.2053, 0.4232, 0.8061], ["Sn", 0.7904, 0.0754, 0.8319], ["O", 0.8057, 0.8162, 0.7757], ["Al", 0.9157, 0.1752, 0.7714], ["O", 0.8404, 0.5192, 0.9189], ["O", 0.0062, 0.8453, 0.9176], ["O", 0.1998, 0.6535, 0.7542], ["N", 0.4936, 0.563, 0.802], ["O", 0.8809, 0.2728, 0.8572], ["O", 0.3098, 0.3149, 0.7528], ["Sn", 0.7852, 0.3873, 0.7955], ["N", 0.3032, 0.5565, 0.7037], ["N", 0.167, 0.8433, 0.6474], ["O", 0.3338, 0.1752, 0.6454], ["N", 0.215, 0.9877, 0.7121], ["Al", 0.6227, 0.7918, 0.8813], ["O", 0.2848, 0.8207, 0.8642], ["O", 0.6573, 0.2942, 0.7608], ["O", 0.8317, 0.6812, 0.646], ["O", 0.1659, 0.346, 0.6468], ["O", 0.9891, 0.7229, 0.7486], ["Al", 0.6543, 0.4758, 0.938], ["Al", 0.3096, 0.688, 0.8847], ["O", 0.066, 0.7496, 0.8085], ["Al", 0.0102, 0.6731, 0.9075], ["O", 0.7395, 0.0486, 0.7518], ["O", 0.1539, 0.9787, 0.7709], ["Al", 0.059, 0.3603, 0.873], ["Sn", 0.1912, 0.5103, 0.9396], ["O", 0.015, 0.3572, 0.7571], ["O", 0.6213, 0.8927, 0.8092], ["O", 0.5331, 0.5007, 0.9624], ["Sn", 0.3487, 0.3466, 0.8929], ["Sn", 0.1758, 0.1286, 0.7351], ["O", 0.8192, 0.6755, 0.9633], ["Al", 0.146, 0.6773, 0.6624], ["Sn", 0.7885, 0.9005, 0.7327], ["O", 0.811, 0.7449, 0.7059], ["Al", 0.1494, 0.8414, 0.8427], ["Al", 0.9156, 0.6527, 0.7139], ["O", 0.8408, 0.1635, 0.6461], ["Al", 0.9965, 0.18, 0.6731], ["Sn", 0.8403, 0.3324, 0.936], ["O", 0.3328, 0.1687, 0.9644], ["O", 0.9726, 0.1163, 0.8094], ["Sn", 0.4392, 0.8819, 0.8314], ["O", 0.7079, 0.6957, 0.857], ["O", 0.836, 0.1819, 0.9634], ["O", 0.8027, 0.4722, 0.7095], ["O", 0.3178, 0.5062, 0.9071], ["O", 0.1718, 0.8527, 0.9631], ["O", 0.0062, 0.4932, 0.964], ["Sn", 0.6747, 0.6855, 0.6695], ["O", 0.8413, 0.0242, 0.6932], ["O", 0.0028, 0.5183, 0.6454], ["Sn", 0.1816, 0.0204, 0.6696], ["O", 0.2434, 0.1362, 0.9037], ["O", 0.2849, 0.2163, 0.8093], ["O", 0.5722, 0.7496, 0.7485], ["O", 0.5843, 0.7943, 0.6934], ["O", 0.9788, 0.0777, 0.748], ["O", 0.9984, 0.7184, 0.8695], ["Sn", 0.6146, 0.5197, 0.8313], ["Sn", 0.6852, 0.2598, 0.8689], ["N", 0.3524, 0.6753, 0.963], ["O", 0.0128, 0.0305, 0.6458], ["O", 0.654, 0.147, 0.6988], ["O", 0.6803, 0.2029, 0.9094], ["O", 0.1423, 0.1773, 0.6926], ["O", 0.1681, 0.3386, 0.9637], ["O", 0.7498, 0.7896, 0.9093], ["O", 0.4971, 0.8077, 0.9072], ["O", 0.1685, 0.6603, 0.9125], ["O", 0.5087, 0.988, 0.6459], ["Al", 0.3099, 0.0753, 0.7933], ["O", 0.9741, 0.3287, 0.6916], ["Sn", 0.9046, 0.8446, 0.8743], ["Sn", 0.6581, 0.9915, 0.6724], ["Sn", 0.108, 0.4819, 0.7221], ["O", 0.4646, 0.7217, 0.8569], ["O", 0.4275, 0.8858, 0.7245], ["O", 0.7804, 0.5779, 0.7971], ["Sn", 0.7995, 0.3486, 0.6775], ["Al", 0.6151, 0.7473, 0.7863], ["O", 0.9892, 0.9871, 0.9628], ["Al", 0.4428, 0.7267, 0.7211], ["O", 0.1927, 0.5315, 0.8594], ["O", 0.2971, 0.6522, 0.6463], ["O", 0.6827, 0.3523, 0.9629]]}, "structure_after_r2scan": {"lattice_angstrom": [[9.228, 5.328, 0.0], [-9.228, 5.328, 0.0], [0.0, 0.0, 44.989]], "sites_fractional": [["Si", 0.9965, 0.5008, 0.6089], ["Si", 0.1663, 0.8373, 0.6097], ["Si", 0.0011, 0.0046, 0.6092], ["Si", 0.1651, 0.3329, 0.6096], ["Si", 0.3268, 0.6647, 0.6091], ["Si", 0.3355, 0.1692, 0.6096], ["Si", 0.4988, 0.5038, 0.6113], ["Si", 0.6686, 0.8345, 0.6067], ["Si", 0.5002, 0.9981, 0.6102], ["Si", 0.6664, 0.3355, 0.6098], ["Si", 0.8323, 0.6678, 0.6095], ["Si", 0.8333, 0.1668, 0.6089], ["C", 0.1638, 0.6681, 0.5951], ["C", 0.3355, 0.0017, 0.5956], ["C", 0.1676, 0.169, 0.5951], ["C", 0.3308, 0.4999, 0.5959], ["C", 0.4973, 0.8301, 0.5955], ["C", 0.5002, 0.3372, 0.596], ["C", 0.6658, 0.6662, 0.595], ["C", 0.8344, 0.0027, 0.5944], ["C", 0.6662, 0.1643, 0.5954], ["C", 0.8329, 0.5019, 0.595], ["C", 0.9987, 0.8361, 0.5956], ["C", 0.9988, 0.334, 0.5958], ["Si", 0.1661, 0.667, 0.5533], ["Si", 0.334, 0.0003, 0.5536], ["Si", 0.167, 0.1672, 0.5534], ["Si", 0.3331, 0.4997, 0.5536], ["Si", 0.4987, 0.8323, 0.5533], ["Si", 0.5, 0.3344, 0.5538], ["Si", 0.6662, 0.6658, 0.5532], ["Si", 0.8342, 0.001, 0.5528], ["Si", 0.6663, 0.1668, 0.5533], ["Si", 0.833, 0.5003, 0.5532], ["Si", 0.9998, 0.834, 0.5536], ["Si", 0.9997, 0.3333, 0.5534], ["C", 0.1667, 0.5, 0.5393], ["C", 0.3333, 0.8333, 0.5393], ["C", 0.1667, 1.0, 0.5393], ["C", 0.3333, 0.3333, 0.5393], ["C", 0.5, 0.6667, 0.5393], ["C", 0.5, 0.1667, 0.5393], ["C", 0.6667, 0.5, 0.5393], ["C", 0.8333, 0.8333, 0.5393], ["C", 0.6667, 1.0, 0.5393], ["C", 0.8333, 0.3333, 0.5393], ["C", 0.0, 0.6667, 0.5393], ["C", 0.0, 0.1667, 0.5393], ["Si", 0.1667, 0.5, 0.4972], ["Si", 0.3333, 0.8333, 0.4972], ["Si", 0.1667, 1.0, 0.4972], ["Si", 0.3333, 0.3333, 0.4972], ["Si", 0.5, 0.6667, 0.4972], ["Si", 0.5, 0.1667, 0.4972], ["Si", 0.6667, 0.5, 0.4972], ["Si", 0.8333, 0.8333, 0.4972], ["Si", 0.6667, 1.0, 0.4972], ["Si", 0.8333, 0.3333, 0.4972], ["Si", 0.0, 0.6667, 0.4972], ["Si", 0.0, 0.1667, 0.4972], ["C", 0.1667, 0.6667, 0.4832], ["C", 0.3333, 0.0, 0.4832], ["C", 0.1667, 0.1667, 0.4832], ["C", 0.3333, 0.5, 0.4832], ["C", 0.5, 0.8333, 0.4832], ["C", 0.5, 0.3333, 0.4832], ["C", 0.6667, 0.6667, 0.4832], ["C", 0.8333, 0.0, 0.4832], ["C", 0.6667, 0.1667, 0.4832], ["C", 0.8333, 0.5, 0.4832], ["C", 0.0, 0.8333, 0.4832], ["C", 0.0, 0.3333, 0.4832], ["Si", 0.1667, 0.6667, 0.4412], ["Si", 0.3333, 0.0, 0.4412], ["Si", 0.1667, 0.1667, 0.4412], ["Si", 0.3333, 0.5, 0.4412], ["Si", 0.5, 0.8333, 0.4412], ["Si", 0.5, 0.3333, 0.4412], ["Si", 0.6667, 0.6667, 0.4412], ["Si", 0.8333, 0.0, 0.4412], ["Si", 0.6667, 0.1667, 0.4412], ["Si", 0.8333, 0.5, 0.4412], ["Si", 0.0, 0.8333, 0.4412], ["Si", 0.0, 0.3333, 0.4412], ["C", 1.0, 0.5, 0.4274], ["C", 0.1667, 0.8333, 0.4274], ["C", 0.0, 0.0, 0.4274], ["C", 0.1667, 0.3333, 0.4274], ["C", 0.3333, 0.6667, 0.4274], ["C", 0.3333, 0.1667, 0.4274], ["C", 0.5, 0.5, 0.4274], ["C", 0.6667, 0.8333, 0.4274], ["C", 0.5, 1.0, 0.4274], ["C", 0.6667, 0.3333, 0.4274], ["C", 0.8333, 0.6667, 0.4274], ["C", 0.8333, 0.1667, 0.4274], ["Si", 1.0, 0.5, 0.3853], ["Si", 0.1667, 0.8333, 0.3853], ["Si", 0.0, 0.0, 0.3853], ["Si", 0.1667, 0.3333, 0.3853], ["Si", 0.3333, 0.6667, 0.3853], ["Si", 0.3333, 0.1667, 0.3853], ["Si", 0.5, 0.5, 0.3853], ["Si", 0.6667, 0.8333, 0.3853], ["Si", 0.5, 1.0, 0.3853], ["Si", 0.6667, 0.3333, 0.3853], ["Si", 0.8333, 0.6667, 0.3853], ["Si", 0.8333, 0.1667, 0.3853], ["C", 0.1667, 0.6667, 0.3713], ["C", 0.3333, 0.0, 0.3713], ["C", 0.1667, 0.1667, 0.3713], ["C", 0.3333, 0.5, 0.3713], ["C", 0.5, 0.8333, 0.3713], ["C", 0.5, 0.3333, 0.3713], ["C", 0.6667, 0.6667, 0.3713], ["C", 0.8333, 0.0, 0.3713], ["C", 0.6667, 0.1667, 0.3713], ["C", 0.8333, 0.5, 0.3713], ["C", 0.0, 0.8333, 0.3713], ["C", 0.0, 0.3333, 0.3713], ["H", 0.1667, 0.6667, 0.3475], ["H", 0.3333, 0.0, 0.3475], ["H", 0.1667, 0.1667, 0.3475], ["H", 0.3333, 0.5, 0.3475], ["H", 0.5, 0.8333, 0.3475], ["H", 0.5, 0.3333, 0.3475], ["H", 0.6667, 0.6667, 0.3475], ["H", 0.8333, 0.0, 0.3475], ["H", 0.6667, 0.1667, 0.3475], ["H", 0.8333, 0.5, 0.3475], ["H", 0.0, 0.8333, 0.3475], ["H", 0.0, 0.3333, 0.3475], ["Si", 0.0011, 0.4974, 0.0005], ["Si", 0.1693, 0.8344, 0.9991], ["Si", 0.998, 0.9979, 0.0001], ["Si", 0.1673, 0.3315, 0.9996], ["Si", 0.3371, 0.6661, 0.0001], ["Si", 0.3341, 0.1649, 0.0001], ["Si", 0.5042, 0.499, 0.998], ["Si", 0.6673, 0.8324, 0.0005], ["Si", 0.5012, 0.9962, 0.9986], ["Si", 0.6666, 0.3323, 0.9997], ["Si", 0.831, 0.6651, 0.9998], ["Si", 0.834, 0.1687, 0.9991], ["C", 0.1666, 0.666, 0.0134], ["C", 0.3355, 0.9984, 0.0137], ["C", 0.1652, 0.1634, 0.0136], ["C", 0.3358, 0.4962, 0.0137], ["C", 0.5019, 0.8319, 0.0146], ["C", 0.5003, 0.3314, 0.0137], ["C", 0.6666, 0.6661, 0.0143], ["C", 0.8334, 0.0005, 0.0133], ["C", 0.6656, 0.1655, 0.0133], ["C", 0.8338, 0.4997, 0.0134], ["C", 0.9994, 0.8313, 0.0135], ["C", 0.0006, 0.3318, 0.0145], ["Si", 0.167, 0.6668, 0.0556], ["Si", 0.3342, 0.9999, 0.0555], ["Si", 0.1661, 0.1661, 0.0556], ["Si", 0.3343, 0.4999, 0.0555], ["Si", 0.5006, 0.8333, 0.056], ["Si", 0.5002, 0.3332, 0.0556], ["Si", 0.6663, 0.6665, 0.0558], ["Si", 0.8336, 0.0005, 0.0556], ["Si", 0.6662, 0.1665, 0.0554], ["Si", 0.8336, 0.5002, 0.0557], ["Si", 0.0, 0.833, 0.0556], ["Si", 0.0002, 0.333, 0.0559], ["C", 0.1667, 0.5, 0.0698], ["C", 0.3333, 0.8333, 0.0698], ["C", 0.1667, 1.0, 0.0698], ["C", 0.3333, 0.3333, 0.0698], ["C", 0.5, 0.6667, 0.0698], ["C", 0.5, 0.1667, 0.0698], ["C", 0.6667, 0.5, 0.0698], ["C", 0.8333, 0.8333, 0.0698], ["C", 0.6667, 1.0, 0.0698], ["C", 0.8333, 0.3333, 0.0698], ["C", 0.0, 0.6667, 0.0698], ["C", 0.0, 0.1667, 0.0698], ["Si", 0.1667, 0.5, 0.1119], ["Si", 0.3333, 0.8333, 0.1119], ["Si", 0.1667, 1.0, 0.1119], ["Si", 0.3333, 0.3333, 0.1119], ["Si", 0.5, 0.6667, 0.1119], ["Si", 0.5, 0.1667, 0.1119], ["Si", 0.6667, 0.5, 0.1119], ["Si", 0.8333, 0.8333, 0.1119], ["Si", 0.6667, 1.0, 0.1119], ["Si", 0.8333, 0.3333, 0.1119], ["Si", 0.0, 0.6667, 0.1119], ["Si", 0.0, 0.1667, 0.1119], ["C", 0.1667, 0.6667, 0.126], ["C", 0.3333, 0.0, 0.126], ["C", 0.1667, 0.1667, 0.126], ["C", 0.3333, 0.5, 0.126], ["C", 0.5, 0.8333, 0.126], ["C", 0.5, 0.3333, 0.126], ["C", 0.6667, 0.6667, 0.126], ["C", 0.8333, 0.0, 0.126], ["C", 0.6667, 0.1667, 0.126], ["C", 0.8333, 0.5, 0.126], ["C", 0.0, 0.8333, 0.126], ["C", 0.0, 0.3333, 0.126], ["Si", 0.1667, 0.6667, 0.1679], ["Si", 0.3333, 0.0, 0.1679], ["Si", 0.1667, 0.1667, 0.1679], ["Si", 0.3333, 0.5, 0.1679], ["Si", 0.5, 0.8333, 0.1679], ["Si", 0.5, 0.3333, 0.1679], ["Si", 0.6667, 0.6667, 0.1679], ["Si", 0.8333, 0.0, 0.1679], ["Si", 0.6667, 0.1667, 0.1679], ["Si", 0.8333, 0.5, 0.1679], ["Si", 0.0, 0.8333, 0.1679], ["Si", 0.0, 0.3333, 0.1679], ["C", 1.0, 0.5, 0.1818], ["C", 0.1667, 0.8333, 0.1818], ["C", 0.0, 0.0, 0.1818], ["C", 0.1667, 0.3333, 0.1818], ["C", 0.3333, 0.6667, 0.1818], ["C", 0.3333, 0.1667, 0.1818], ["C", 0.5, 0.5, 0.1818], ["C", 0.6667, 0.8333, 0.1818], ["C", 0.5, 1.0, 0.1818], ["C", 0.6667, 0.3333, 0.1818], ["C", 0.8333, 0.6667, 0.1818], ["C", 0.8333, 0.1667, 0.1818], ["Si", 1.0, 0.5, 0.2239], ["Si", 0.1667, 0.8333, 0.2239], ["Si", 0.0, 0.0, 0.2239], ["Si", 0.1667, 0.3333, 0.2239], ["Si", 0.3333, 0.6667, 0.2239], ["Si", 0.3333, 0.1667, 0.2239], ["Si", 0.5, 0.5, 0.2239], ["Si", 0.6667, 0.8333, 0.2239], ["Si", 0.5, 1.0, 0.2239], ["Si", 0.6667, 0.3333, 0.2239], ["Si", 0.8333, 0.6667, 0.2239], ["Si", 0.8333, 0.1667, 0.2239], ["C", 0.1667, 0.6667, 0.2379], ["C", 0.3333, 0.0, 0.2379], ["C", 0.1667, 0.1667, 0.2379], ["C", 0.3333, 0.5, 0.2379], ["C", 0.5, 0.8333, 0.2379], ["C", 0.5, 0.3333, 0.2379], ["C", 0.6667, 0.6667, 0.2379], ["C", 0.8333, 0.0, 0.2379], ["C", 0.6667, 0.1667, 0.2379], ["C", 0.8333, 0.5, 0.2379], ["C", 0.0, 0.8333, 0.2379], ["C", 0.0, 0.3333, 0.2379], ["H", 0.1667, 0.6667, 0.2617], ["H", 0.3333, 0.0, 0.2617], ["H", 0.1667, 0.1667, 0.2617], ["H", 0.3333, 0.5, 0.2617], ["H", 0.5, 0.8333, 0.2617], ["H", 0.5, 0.3333, 0.2617], ["H", 0.6667, 0.6667, 0.2617], ["H", 0.8333, 0.0, 0.2617], ["H", 0.6667, 0.1667, 0.2617], ["H", 0.8333, 0.5, 0.2617], ["H", 0.0, 0.8333, 0.2617], ["H", 0.0, 0.3333, 0.2617], ["O", 0.5492, 0.4018, 0.9068], ["Al", 0.5046, 0.8257, 0.9455], ["O", 0.1276, 0.2308, 0.8651], ["O", 0.6882, 0.845, 0.6431], ["N", 0.4878, 0.5247, 0.6495], ["O", 0.4087, 0.021, 0.7672], ["O", 0.3152, 0.9612, 0.8234], ["O", 0.6727, 0.8343, 0.9629], ["O", 0.3136, 0.6756, 0.8096], ["O", 0.5996, 0.0398, 0.8502], ["O", 0.797, 0.1888, 0.7979], ["O", 0.0093, 0.3533, 0.9118], ["Sn", 0.1052, 0.5389, 0.7959], ["Al", 0.8274, 0.8215, 0.9444], ["Sn", 0.1764, 0.0069, 0.9395], ["N", 0.6477, 0.333, 0.834], ["O", 0.0699, 0.9521, 0.8465], ["O", 0.4102, 0.4249, 0.8539], ["Al", 0.327, 0.3657, 0.7885], ["Al", 0.3386, 0.5372, 0.8331], ["O", 0.0808, 0.6434, 0.7], ["Al", 0.923, 0.7277, 0.7838], ["N", 0.66, 0.3156, 0.6467], ["Sn", 0.5868, 0.0885, 0.7421], ["O", 0.5053, 0.9745, 0.9631], ["O", 0.7872, 0.9401, 0.8667], ["Al", 0.1184, 0.1328, 0.8328], ["Sn", 0.223, 0.8406, 0.7428], ["Al", 0.3136, 0.4955, 0.6652], ["O", 0.2008, 0.4051, 0.8059], ["Sn", 0.7842, 0.0552, 0.8314], ["O", 0.8011, 0.7981, 0.7756], ["Al", 0.9137, 0.1612, 0.7716], ["O", 0.8374, 0.5106, 0.9189], ["O", 0.0048, 0.8359, 0.917], ["O", 0.1968, 0.6398, 0.7545], ["N", 0.4888, 0.5426, 0.8022], ["O", 0.875, 0.2537, 0.8569], ["O", 0.3061, 0.2998, 0.7527], ["Sn", 0.7798, 0.3699, 0.7959], ["N", 0.3028, 0.546, 0.7035], ["N", 0.164, 0.8341, 0.6475], ["O", 0.3329, 0.1677, 0.6454], ["N", 0.2079, 0.9709, 0.7119], ["Al", 0.6173, 0.775, 0.8818], ["O", 0.2782, 0.7991, 0.8639], ["O", 0.6648, 0.2858, 0.7591], ["O", 0.8228, 0.664, 0.6458], ["O", 0.1635, 0.3378, 0.6468], ["O", 0.9821, 0.7033, 0.7485], ["Al", 0.6552, 0.4764, 0.9392], ["Al", 0.3038, 0.6671, 0.8848], ["O", 0.0592, 0.7293, 0.8083], ["Al", 0.0075, 0.6621, 0.9076], ["O", 0.7368, 0.0349, 0.7516], ["O", 0.1506, 0.9613, 0.7705], ["Al", 0.0521, 0.3411, 0.8733], ["Sn", 0.183, 0.4988, 0.9399], ["O", 0.0137, 0.345, 0.7574], ["O", 0.6162, 0.8727, 0.809], ["O", 0.5284, 0.4969, 0.9627], ["Sn", 0.3481, 0.3373, 0.8942], ["Sn", 0.1726, 0.1134, 0.7352], ["O", 0.8138, 0.6667, 0.963], ["Al", 0.1434, 0.6678, 0.6625], ["Sn", 0.7852, 0.8871, 0.7331], ["O", 0.8093, 0.7356, 0.7059], ["Al", 0.1432, 0.8223, 0.8428], ["Al", 0.9117, 0.6406, 0.7134], ["O", 0.8387, 0.1592, 0.6465], ["Al", 0.9968, 0.1672, 0.673], ["Sn", 0.8334, 0.3237, 0.9361], ["O", 0.328, 0.161, 0.9642], ["O", 0.9682, 0.0995, 0.8091], ["Sn", 0.4335, 0.8614, 0.8317], ["O", 0.7042, 0.6782, 0.8571], ["O", 0.8323, 0.1752, 0.9632], ["O", 0.7916, 0.4651, 0.7051], ["O", 0.3107, 0.4962, 0.9071], ["O", 0.1691, 0.8433, 0.9629], ["O", 0.0028, 0.4868, 0.9638], ["Sn", 0.6722, 0.6776, 0.6696], ["O", 0.8402, 0.0129, 0.6932], ["O", 0.9969, 0.5086, 0.6457], ["Sn", 0.1817, 0.0117, 0.6695], ["O", 0.244, 0.1266, 0.9041], ["O", 0.2789, 0.1967, 0.8093], ["O", 0.5684, 0.7349, 0.7484], ["O", 0.5817, 0.7852, 0.6934], ["O", 0.9759, 0.0638, 0.748], ["O", 0.993, 0.702, 0.8694], ["Sn", 0.6087, 0.501, 0.8321], ["Sn", 0.6812, 0.2396, 0.8686], ["N", 0.3472, 0.6672, 0.9628], ["O", 0.011, 0.0246, 0.6459], ["O", 0.6555, 0.1381, 0.6987], ["O", 0.6743, 0.1904, 0.9095], ["O", 0.1426, 0.1672, 0.6929], ["O", 0.1666, 0.3318, 0.9637], ["O", 0.7454, 0.7748, 0.9095], ["O", 0.4936, 0.7943, 0.9073], ["O", 0.1646, 0.6475, 0.9123], ["O", 0.51, 0.984, 0.6461], ["Al", 0.3039, 0.0558, 0.7936], ["O", 0.9755, 0.3179, 0.6921], ["Sn", 0.8996, 0.8283, 0.8743], ["Sn", 0.6581, 0.9823, 0.6723], ["Sn", 0.1101, 0.4704, 0.7225], ["O", 0.4593, 0.7017, 0.8572], ["O", 0.4234, 0.8735, 0.7244], ["O", 0.7736, 0.5589, 0.7972], ["Sn", 0.8049, 0.3366, 0.6767], ["Al", 0.6097, 0.7272, 0.7862], ["O", 0.9853, 0.9791, 0.9624], ["Al", 0.4411, 0.7158, 0.721], ["O", 0.1858, 0.5114, 0.859], ["O", 0.2933, 0.6433, 0.6463], ["O", 0.679, 0.347, 0.9629]]}, "definitions": "The barrier for holes is the channel's valence edge less the insulator's, and that for electrons is the insulator's conduction edge less the channel's. By our own rule, the glass's valence edge passes over one filled level for every 20 anions, which in oxides usually puts it 0.2 to 0.7 eV under the highest, and with nitrogen can put it further. Its conduction edge passes over up to as many empty levels that are spread over fewer than ten atoms.", "notes_on_the_results": {"known_limit": "Against 12 measured cases on GaN and SiC, ten of this method's conduction edges were within about 0.8 eV, as often high as low. MgO's was about 3 eV too low, and that of an oxide of Al and Ti 1.5 eV too high. So a change in the barrier for electrons between insulators was no better than predicting none. "}, "run_times": ["r²SCAN and HSE06 on the channel's crystal (8 atoms): 8 s on 16 vCPUs (Intel Xeon).", "melt, quench and vibrations of the glass with PET-MAD, 6 runs (117 atoms): 1,388 to 1,760 s each on 4 vCPUs (AMD EPYC, Intel Xeon).", "r²SCAN relaxation of the glass in the DFT code, 6 runs (117 atoms): 97 to 1,505 s each on 16 vCPUs (AMD EPYC, Intel Xeon).", "levels of the glass in the DFT code, once with HSE06 and twice with dielectric-dependent PBE0, 6 runs (117 atoms): 240 to 433 s each on 16 vCPUs (AMD EPYC).", "melt and quench of the insulator on the channel with PET-MAD, 10 runs (286 atoms): 706 to 1,508 s each on 16 vCPUs (AMD EPYC, Intel Xeon).", "r²SCAN relaxation of the stack in the DFT code, 10 runs (382 atoms): 201 to 907 s each on 16 vCPUs (AMD EPYC, Intel Xeon)."]}